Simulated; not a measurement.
{"formula": "Yb2Sn", "space_group": "P6_3/mmc", "property": "Mössbauer parameters", "of": {"nucleus": "119Sn"}, "method": {"name": "r²SCAN", "program": "dft", "known_error": "In our tests its isomer shifts missed 27 measured ones by 0.12 mm/s on average, and its splittings were typically a quarter off, and too large for tin(II)."}, "notes": ["The parameters are for atoms at rest. Velocities are for the γ ray of 23.87 keV. The splitting has the sign of eQVzz, for the excited level's tabulated quadrupole moment Q of −132 mb (Stone, IAEA, INDC(NDS)-0833, 2021).", "The isomer shift is against CaSnO₃ or SnO₂, from the density at the nucleus by a straight line that is fitted to the measured shifts of 27 sites. How well it ranks similar crystals hasn't been tested.", "Spin–orbit coupling is left out, which can move the gradients at and beside Yb and Sn. In our tests it moved some heavy elements' by next to nothing, and Bi's in Bi₂Se₃ by over half.", "The remaining notes are on the crystal's structure and ground state.", "r²SCAN binds trivalent Yb too weakly, by about 0.6 eV for each Yb atom beyond its usual error, and divalent YbCl₂ by 0.4, in our tests against measurement. It also puts Yb's filled 4f levels too high, which narrows the gap of a compound of divalent Yb or closes it."], "caution": "The crystal's structure or ground state is in some doubt; see the notes after the results.", "structure": {"cell": {"a": 5.323, "c": 6.847}, "sites": [["Yb", "2a", 0, 0, 0], ["Yb", "2c", "1/3", "2/3", 0.25], ["Sn", "2d", "1/3", "2/3", 0.75]], "relaxed_in": "r²SCAN", "starting_structure": "a measured one from the Crystallography Open Database"}, "values": {"sites": {"Sn": {"isomer_shift_mm_per_s": 1.76, "quadrupole_splitting_mm_per_s": -0.18, "Vzz_1e21_V_per_m2": 2.2, "asymmetry": 0, "Vzz_axis": "along c (towards a neighbouring Yb)"}}}, "ground_state": {"method": "r²SCAN", "program": "dft", "energy_above_hull_meV_per_atom": 0, "magnetic_order": "none"}, "notes_on_the_results": {"notes": ["By Löwdin's projections, Sn's valence shell holds 1.13 s and 3.00 p electrons, of which the p orbital along the axis of Vzz holds 0.98 electrons, and the two across it 1.01 each on average. These counts move charge from anions to cations, so they compare only between sites with like neighbours, and to about 0.03 electron. In our tests an imbalance of under 0.2 electron followed the gradient poorly. In a few test crystals an s electron was worth about +3.6 mm/s of shift, and a p electron −0.4.", "The remaining notes are on the crystal's structure and ground state.", "One compound that might be among its lowest competing phases, Yb₅Sn₃ (from the Materials Project, space group P6_3/mcm, with 16 atoms in its primitive cell), went uncalculated, so the energy above the hull may be too low.", "Learned potentials relaxed some other structures of this formula and put them higher, and DFT didn't calculate them, so one may still be lower.", "Spin–orbit coupling takes the ground state's density of states at the Fermi level from 0.73 to 7.49 per eV per atom. So large a change may come from a sharp peak, and is then unreliable."]}, "run_times": {"this_property": ["r²SCAN single point with electric field gradients (6 atoms, 3,072 k-points): 12 s on 16 vCPUs (AMD EPYC).", "r²SCAN single point with electric field gradients (6 atoms, 1,440 k-points): 31 s on 4 vCPUs (AMD EPYC).", "r²SCAN single point (6 atoms, 800 k-points): 26 s on 4 vCPUs (AMD EPYC).", "Together these used 7.0 vCPU-minutes."]}}